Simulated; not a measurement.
{"formula": "Ca2ZnBiN", "space_group": "P4/mmm", "property": "lattice thermal conductivity", "of": {"temperature_K": 300}, "method": {"name": "the phonons' Boltzmann equation with three-phonon, four-phonon and isotope scattering but none by electrons, and wave-like tunnelling between branches, on forces from r²SCAN", "program": "The DFT code, phono3py 4.13 and FourPhonon 1.3, with our own scripts for the force constants", "known_error": "In our test on six metals, against the lattice's part in published calculations that have the electrons' scattering, three came within 15% and three were about 2 to 4 times too high, and four carbides and nitrides that we checked for their high values were 4 to 9 times too high."}, "notes": ["The crystal is taken as perfectly ordered, and any mixing of its elements on one kind of site, as in a solid solution, would usually lower the conductivity, and greatly if their masses differ widely.", "The conductivity is a mean over directions, for the perfect lattice as it is at 0 K, whether or not that survives to this temperature.", "The force constants were fitted to the forces in 102 randomly displaced supercells, without the long-range forces of Born charges, which need a gap.", "In r²SCAN the crystal has no gap, or one of under 0.1 eV. Heat that electrons carry, which is most of a good metal's, is left out, and so is their scattering of phonons. In our test, InAs, InSb and black phosphorus, whose calculated gaps are under 0.1 eV, came within 13% of their measured conductivities. Cu, TiC and θ-TaN came within 15% of the lattice's part in published calculations that have that scattering, but W was 4 times as high. Al was about 2 to 3.5 times as high as published even without it. TiN, HfN, TaC and NbC, which were checked for their high values, were 4 to 9 times as high as published lattice parts.", "The strongest bonds set the cubic forces' share, which says little of a loosely held atom.", "The carriers' medians are weighted by the heat that each mode carries, and that of the free path needn't be the product of the other two. These medians follow whichever modes still carry the heat, so more scattering can raise them.", "Branches are counted from the lowest at each wavevector.", "The phonons' mesh has 2,535 wavevectors, and a listed mode's share of the heat is that of all its equivalent wavevectors together. The modes nearest Γ also stand for the longer waves that the mesh misses, so their shares, and those of the lowest frequencies, depend on the mesh. The four-phonon rates are sampled at random, so the lifetime and share of a mode that is scattered mostly that way can be far off.", "Tunnelling between branches is in the conductivity, and is left out of the shares of the heat and of the medians.", "The heat capacity and the diffusivity too are the vibrations' alone.", "The supercells' electrons are smeared by 0.2 eV, which weakens any anomaly that comes from the Fermi surface.", "Wavevectors q are in the reciprocal axes of the conventional cell.", "The vibrations are calculated without spin–orbit coupling, which can shift them with such heavy atoms."], "caution": "Some of these results are doubtful; see the notes after them.", "values": {"conductivity_W_per_m_K": 4.2, "conductivity_by_axis_W_per_m_K": {"a": 3.8, "b": 3.8, "c": 5.0}, "isotopically_pure_conductivity_W_per_m_K": 4.3, "conductivity_in_100_nm_grains_W_per_m_K": 3.2, "conductivity_by_axis_within_one_100_nm_grain_W_per_m_K": {"a": 2.9, "b": 2.9, "c": 3.6}, "frequency_below_which_heat_is_carried_in_100_nm_grains_cm-1": {"50%": 67, "90%": 209}, "percent_of_heat_by_the_lowest_three_branches_in_100_nm_grains": 54, "lattice_thermal_diffusivity_mm2_per_s": 2.3, "isochoric_heat_capacity_MJ_per_m3_K": 1.85, "heat_carriers": {"median_free_path_nm": 13, "median_speed_km_per_s": 2.0, "median_lifetime_ps": 7.6, "percent_of_heat_capacity_that_carries_half_the_heat": 3.8}, "frequency_below_which_heat_is_carried_cm-1": {"50%": 59, "90%": 192}, "percent_of_heat_by_frequency_cm-1": {"0 to 25": 18, "25 to 50": 22, "50 to 75": 28, "75 to 100": 12, "100 to 125": 1, "125 to 150": 2, "150 to 175": 3, "175 to 200": 5, "200 to 225": 3, "225 to 250": 1, "over 250": 5}, "percent_of_heat_by_branch": {"1": 18, "2": 24, "3": 21, "4": 10, "5": 7, "6": 2, "7 to 15": 17}, "modes_that_carry_the_most_heat": [{"branch": 3, "at": "q = (0, 0, 1/15)", "equivalent_wavevectors": 2, "frequency_cm-1": 24, "speed_km_per_s": 4.3, "lifetime_ps": 130, "percent_of_heat": 3.6}, {"branch": 1, "at": "q = (1/13, 0, 0)", "equivalent_wavevectors": 4, "frequency_cm-1": 13, "speed_km_per_s": 2.4, "lifetime_ps": 190, "percent_of_heat": 2.9}, {"branch": 2, "at": "q = (1/13, 0, 0)", "equivalent_wavevectors": 4, "frequency_cm-1": 16, "speed_km_per_s": 3.0, "lifetime_ps": 110, "percent_of_heat": 2.8}, {"branch": 2, "at": "q = (1/13, 0, 1/15)", "equivalent_wavevectors": 8, "frequency_cm-1": 21, "speed_km_per_s": 2.8, "lifetime_ps": 68, "percent_of_heat": 2.6}, {"branch": 3, "at": "q = (1/13, 0, 1/15)", "equivalent_wavevectors": 8, "frequency_cm-1": 35, "speed_km_per_s": 4.3, "lifetime_ps": 24, "percent_of_heat": 2.2}, {"branch": 3, "at": "q = (1/13, 1/13, 0)", "equivalent_wavevectors": 4, "frequency_cm-1": 29, "speed_km_per_s": 3.6, "lifetime_ps": 51, "percent_of_heat": 1.6}, {"branch": 3, "at": "q = (1/13, 0, 0)", "equivalent_wavevectors": 4, "frequency_cm-1": 22, "speed_km_per_s": 4.1, "lifetime_ps": 32, "percent_of_heat": 1.5}, {"branch": 3, "at": "q = (1/13, 1/13, 1/15)", "equivalent_wavevectors": 8, "frequency_cm-1": 41, "speed_km_per_s": 4.1, "lifetime_ps": 20, "percent_of_heat": 1.4}], "heat_capacity_weighted_anharmonic_linewidth_percent_of_frequency": 2.7, "cubic_forces_at_classical_thermal_displacements_percent_of_harmonic": 20, "four_phonon_percent_of_heat_carrying_phonons_scattering": 16, "tunnelling_percent_of_conductivity": 3}, "structure": {"cell": {"a": 5.033, "c": 4.065}, "sites": [["Ca", "2e", 0, 0.5, 0.5], ["Zn", "1a", 0, 0, 0], ["Bi", "1c", 0.5, 0.5, 0], ["N", "1b", 0, 0, 0.5]], "relaxed_in": "r²SCAN", "starting_structure": "a calculated one from the Alexandria database"}, "ground_state": {"method": "r²SCAN", "program": "dft", "energy_above_hull_meV_per_atom": 59, "magnetic_order": "none"}, "notes_on_the_results": {"notes": ["The conductivity would be 24% higher without four-phonon scattering, and 3% lower in the relaxation-time approximation.", "Our own correction for the longest sound waves, which phono3py's mesh samples poorly, gives 9% of the conductivity.", "The grains' walls are taken to scatter every phonon. The conductivity in grains includes 0.12 W/(m K) of tunnelling, which was calculated again with the walls' scattering added to the modes' widths. The values by axis within one grain include tunnelling.", "By the fitted force constants, the lowest optical mode at Γ is 47 cm⁻¹, moving the atoms mostly perpendicular to c, with 65% of its kinetic energy on Zn and 28% on Bi; and the lowest mode of the waves that double the cell, at A, is 28 cm⁻¹, moving the atoms mostly perpendicular to c, with 53% of its kinetic energy on Bi, 36% on Zn and 10% on Ca. Under 40 cm⁻¹ the fit can be off by tens of cm⁻¹, and can hide a weak instability. A mode can be low because its atoms are heavy, so these shares needn't show which atom is held most loosely.", "A separate calculation of its harmonic spectrum, by frozen waves, found no imaginary mode at its own wavevectors."]}, "run_times": {"this_property": ["Drawing of randomly displaced supercells: 1 s on 4 vCPUs (Intel Xeon).", "r²SCAN single point, 102 runs: from 5 s (20 atoms, 40 k-points) to 55 s (30 atoms, 100 k-points) on 16 vCPUs (AMD EPYC), summing to 27 min.", "r²SCAN single point, 4 runs (20 atoms): from 18 s (3×3×3 k-mesh) to 25 s (36 k-points) on 4 vCPUs (AMD EPYC), summing to 89 s.", "phono3py and FourPhonon, phonon Boltzmann transport with three-phonon scattering and randomly sampled four-phonon processes, after a fit of force constants to given forces (5 atoms, 2,535 three-phonon q-points): 4.0 min on 16 vCPUs (AMD EPYC).", "Together these used 8.3 vCPU-hours."]}}